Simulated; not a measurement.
{"formula": "BiZnO3", "space_group": "R3", "property": "point defect", "of": {"defect": "O vacancy", "site": ["O", "9b", 0.0138, 0.3126, 0.8756]}, "method": {"name": "DD-RSH-CAM supercell at one k-point, with the atoms held where r²SCAN left them after a search in PBEsol, and corrected for its size", "program": "VASP 6.6.1, with our DFT code for the band gap and the permittivities, and pydefect 0.10.1 for the correction", "known_error": "Seven anion vacancies' levels were 0.2 eV from measured ones on average."}, "notes": ["VASP then ran DD-RSH-CAM on four of the defect's structures and on the perfect cell, with the atoms held. Those are the states that were stable in r²SCAN or might become so, and the hybrid hasn't tested any other charge. The valence-band top is the perfect cell's highest level, moved by r²SCAN's step from its k-point to the true top, and the gap of 2.0 eV is DD-RSH-CAM's by our DFT code. These values leave out spin–orbit coupling, which hardly changes the ground state's gap. DD-RSH-CAM's share of exact exchange falls from 100% at short range to 16% at long range, which is the inverse of the crystal's electronic permittivity, and is half way between at 0.3 Å.", "In our tests on nine oxides of Zn, Cd or main-group metals, DD-RSH-CAM's gap was always wider than the measured one, by 0.7 eV on average. So this gap may be too wide, and levels may lie nearer one edge or both than is given.", "The remaining notes are on the crystal's structure and ground state.", "The gap of an oxide of Zn, Cd, In or tetravalent Sn in r²SCAN is often half the real one."], "caution": "Some of these results are doubtful; see the notes after them.", "values": {"host_band_gap_eV": 2.0, "stable_charges": null, "transition_levels": [{"charges": "+2/0", "above_valence_band_eV": null, "below_conduction_band_eV": null}, {"charges": "0/-2", "above_valence_band_eV": null, "below_conduction_band_eV": null}]}, "structure": {"cell": {"a": 5.568, "c": 14.167}, "sites": [["Bi", "3a", 0, 0, 0], ["Bi", "3a", 0, 0, 0.2759], ["Zn", "3a", 0, 0, 0.4895], ["Zn", "3a", 0, 0, 0.771], ["O", "9b", 0.0138, 0.3126, 0.8756], ["O", "9b", 0.0292, 0.6181, 0.0458]], "relaxed_in": "r²SCAN", "starting_structure": "a calculated one from the Alexandria database"}, "ground_state": {"method": "r²SCAN", "program": "our DFT code", "energy_above_hull_meV_per_atom": 116, "magnetic_order": "none"}, "notes_on_the_results": {"notes": ["Charges from +2 to −2 were calculated, in a supercell of 60 atoms whose images lie 9.7 Å apart. There, at one mean-value k-point, away from Γ, VASP relaxed 13 defect structures with PBEsol, and then, with r²SCAN, the best at each charge that the defect held. A relaxation stops, often at its first step in the second functional, once it is predicted to gain under 4 meV more in the first or 8 meV in the second, and that gain is counted. One that runs out of steps may have up to 50 meV left. The size correction (after Kumagai and Oba) uses a static permittivity of 24 to 29 by axis. Of two sites it is on the one that is lowest at a charge of 0, by 0.08 eV in PBEsol. Its other charges were started only there, and on another site its levels may differ.", "As the Fermi level rises through the gap, the defect's charge seems to go from +2 to 0, then −2. (+2/0) isn't settled: at a charge of +1, its electron might trap itself in so polar a crystal, and no distortion that would trap it was calculated. Whatever that state's energy, the charges +2 and 0 cross 1.07 eV above the valence-band top and 0.93 eV below the conduction-band bottom. The charge of 0 may not be stable at all, since the state at a charge of +1 may lie lower. (0/−2) isn't settled, and came out 1.43 eV above the valence-band top and 0.58 eV below the conduction-band bottom. It takes more than one electron at once (negative U), and there the charge −1 lies 0.18 eV higher.", "Counting from the valence-band top, the study from r²SCAN's energies, in HSE06's gap of 1.5 eV, has (+2/0) unsettled at 0.76 eV; (0/−2) at 1.10 eV. That puts (0/−2) 0.37 eV below HSE06's conduction-band bottom.", "At a charge of 0, its 2 nearest Bi (at first 2.11 to 2.45 Å away) move about 0.2 Å inwards, and its 2 nearest Zn (at first 2.13 to 2.26 Å away) move about 0.3 Å outwards. At a charge of −2, its 2 nearest Bi (at first 2.11 to 2.45 Å away) move about 0.2 Å inwards, and its 2 nearest Zn (at first 2.13 to 2.26 Å away) move about 0.25 Å outwards. At a charge of +2, its 2 nearest Bi (at first 2.11 to 2.45 Å away) move about 0.15 Å inwards, and its 2 nearest Zn (at first 2.13 to 2.26 Å away) move about 0.3 Å outwards.", "At a charge of −2, DD-RSH-CAM leaves a force of 0.8 eV/Å, net of any in the perfect cell, on an atom, so that state might gain up to some tenths of an eV by relaxing.", "The study in r²SCAN has these doubts, which the hybrid hasn't tested. A separate search, for the crystal's doping limits, found this defect lower, with a formation energy at the valence-band top of 2.75 eV at a charge of −2 and 5.12 eV at −4, though perhaps on another site. So a stable charge or a level may be missing or wrong here.", "The remaining notes are on the crystal's structure and ground state.", "Another structure of this formula, one from the Materials Project in space group P2_1/c, lies 21 meV per atom below the crystal."]}, "run_times": {"this_property": ["Our DFT code, r²SCAN DFPT permittivity and Born charges with their ground state (10 atoms, 6×6×6 k-mesh, further k-points of its own for the field's response): 13 s on 16 vCPUs (AMD EPYC).", "Our DFT code, RPA@r²SCAN dielectric matrix at one q-point with its ground state (10 atoms, 4 k-points, 1,138 empty bands, 150 eV screening cutoff): 17 s on 16 vCPUs (Intel Xeon).", "Our DFT code, DD-RSH-CAM single point (10 atoms, 5×5×5 k-mesh): 58 s on 16 vCPUs (Intel Xeon).", "Our DFT code, DD-RSH-CAM's screened stand-in single point with band energies (10 atoms, 5×5×5 k-mesh, bands at 2 k-points): 73 s on 16 vCPUs (Intel Xeon).", "Our DFT code, r²SCAN single point (10 atoms, 4×4×4 k-mesh): 6 s on 4 vCPUs (Intel Xeon 6975P-C).", "Our DFT code, HSE06 single point with band energies (10 atoms, 5×5×5 k-mesh, bands at 2 k-points): 54 s on 16 vCPUs (AMD EPYC).", "Our DFT code, r²SCAN single point with band energies (10 atoms, 196 k-points, bands at 4 k-points): 9 s on 4 vCPUs (AMD EPYC).", "Our DFT code, r²SCAN DFPT Γ-point phonons, permittivity and Born charges with their ground state (10 atoms, 6×6×6 k-mesh, further k-points of its own for the field's response): 31 s on 16 vCPUs (AMD EPYC).", "pydefect, finite-size charge corrections, 17 runs: 2 to 3 s each on 4 vCPUs, summing to 41 s.", "Its runs, timed or not, include those on the perfect crystal, and the semilocal search for the defect's structures."]}}